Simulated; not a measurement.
{"formula": "TiRhGe", "space_group": "Pnma", "property": "optical response and colour of a metal", "method": {"name": "r²SCAN", "program": "dft", "known_error": "In our tests on 21 metals, its reflectance near 633 nm missed the measured one by 4 percentage points in the median, but by 19 to 28 in copper, TiN and AuAl₂, and in an earlier test by 38 in VN."}, "notes": ["The spectrum is that of independent particles, without local fields or spin–orbit coupling. The free electrons' damping isn't calculated, but taken as 0.1 eV. The transitions between bands are smeared by 0.1 eV, and their lifetimes, which would smooth peaks and dips, are left out.", "A reflectance is a flat surface's at normal incidence, and the colour is that of its mirror reflection in daylight. They and ε are means over polarisations. The film is free-standing and has that mean ε, and the sunlight is AM1.5G. The sphere is far smaller than the wavelength, and a value for a range is a mean over photon energy.", "The lowest plasmon is taken as the first energy at which ε₁ rises through zero with an ε₂ under 2, or under 5 if that zero is sharp. The strongest peak of energy loss can lie far higher. Over 8 eV ε₁ often grazes zero, so the plasmon can be many eV wide, and another zero could have counted. Its energy hasn't been tested against measurement."], "caution": "The crystal's structure or ground state is in some doubt; see the notes after the results.", "values": {"unscreened_plasma_energy_of_free_electrons_eV": 2.84, "least_unscreened_plasma_energy_over_polarisations_eV": 2.37, "polarisation_of_plasmon_and_onset": "along c", "lowest_plasmon_eV": 19.57, "interband_onset_eV": null, "reflectance_percent": {"450 nm": 54, "550 nm": 55, "633 nm": 56, "650 nm": 56}, "permittivity_at_633_nm": {"ε1": 3.8, "ε2": 26}, "interband_ε2": {"0.5 eV": 18, "0.75 eV": 26, "1 eV": 39, "1.25 eV": 34, "1.5 eV": 29, "2 eV": 26, "3 eV": 14, "5 eV": 10}, "colour_CIELAB": {"L*": 79, "a*": 1, "b*": 2, "C*": 2}, "sunlight_absorbed_by_an_opaque_piece_percent": 44, "daylight_through_a_10_nm_film_percent": 19, "width_of_hyperbolic_range_eV": 0.0, "absorption_of_a_small_sphere_in_water_um2_per_um3": {"400 to 700 nm": 13, "700 to 1350 nm": 3.7}, "mean_interband_ε2_from_800_to_2500_nm": 30}, "structure": {"cell": {"a": 6.308, "b": 3.88, "c": 7.395}, "sites": [["Ti", "4c", 0.0292, 0.25, 0.1945], ["Rh", "4c", 0.1465, 0.25, 0.5665], ["Ge", "4c", 0.2544, 0.25, 0.8841]], "relaxed_in": "r²SCAN", "starting_structure": "a calculated one from the Alexandria database"}, "ground_state": {"method": "r²SCAN", "program": "dft", "energy_above_hull_meV_per_atom": 13, "magnetic_order": "none"}, "notes_on_the_results": {"notes": ["The free electrons' plasma energy is 2.84 eV (2.4 along a, 2.9 along b and 3.1 along c). The plasmon is given for light polarised along c, where the crystal conducts best. That polarisation's ε₁ first rises through zero at 0.55 eV, but with an ε₂ of 19 that is too damped to count as a plasmon. The lowest zero that is sharp, or has little loss, is the plasmon at 19.57 eV.", "Up to 8 eV, the mean ε₂ of the transitions between bands has a local peak of 39 at 1.0 eV. For light polarised along c, the ε₂ of the transitions between bands is already over 1 at 0.3 eV, the lowest energy that is looked at, so no onset is given. A clear window, in which it stays under 1 just above the plasmon, is looked for only where the plasmon lies under 5 eV.", "At 633 nm, depending on the polarisation, it reflects 55% along a, 54% along b and 58% along c, a contrast of 4 points.", "The absorption of a small sphere of it in water has no strong, clear peak between 0.5 and 5 eV, but rises to 49 μm² per μm³ by 5 eV. The sphere's plasmon needs ε₁ near −3.5 and a small ε₂.", "From 3.78 eV to 4.51 eV, ε₁ is negative for one polarisation and positive for another, and that is the widest of several such stretches. But to count as hyperbolic it has to be larger in size than ε₂ in both, and no such range is 0.05 eV wide. Within that stretch it comes nearest at 4.32 eV, where ε is 1.3 + 12i along a, −0.09 + 11i along b and −1.5 + 12i along c.", "The remaining notes are on the crystal's structure and ground state.", "The crystal lies 13 meV per atom above another structure of this formula, one from the Materials Project in space group Ima2."]}, "run_times": {"this_property": ["r²SCAN single point with independent-particle optics (12 atoms, 320 k-points, 160-point k-mesh for the optics, 184 bands, k·p interpolation between the k-points): 4.2 min on 4 vCPUs (Intel Xeon)."]}}